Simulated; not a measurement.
{"formula": "Ba3Te2S", "space_group": "P-3m1", "property": "spin–orbit splittings at the band edges", "method": {"name": "r²SCAN with spin–orbit coupling", "program": "dft", "known_error": "In our tests on 11 semiconductors with no atom heavier than tellurium, r²SCAN's split-off energies were typically 5% under the measured ones (in Carrier and Wei, arXiv:cond-mat/0403409), while its gaps are usually too narrow, and its spin splittings have had only one test against measurement (Sakano et al., arXiv:1205.3005)."}, "notes": ["The bands, and so the gap, were made self-consistent with spin–orbit coupling, with no atom moved.", "The crystal has an inversion, which with time reversal keeps every level twofold, so no band's spins are split.", "The remaining notes are on the crystal's structure and ground state.", "The gap in r²SCAN+rVV10 is typically 20 to 30% too narrow, by our tests.", "With spin–orbit coupling a gap in r²SCAN+rVV10 is usually too narrow, so it needn't be nearer the real one than the gap without."], "structure": {"cell": {"a": 4.8, "c": 11.829}, "sites": [["Ba", "1a", 0, 0, 0], ["Ba", "2d", "1/3", "2/3", 0.3535], ["Te", "2d", "1/3", "2/3", 0.8234], ["S", "1b", 0, 0, 0.5]], "relaxed_in": "r²SCAN+rVV10", "starting_structure": "a calculated one from the Open Quantum Materials Database"}, "values": {"r²SCAN_gap_without_the_coupling_eV": 1.92, "r²SCAN_gap_with_the_coupling_eV": 1.68, "valence_top_at": "Γ", "conduction_bottom_at": "M", "valence_spin_splitting_meV": 0, "valence_spin_splitting_coefficient_α_eV_Å": 0, "conduction_spin_splitting_meV": 0, "conduction_spin_splitting_coefficient_α_eV_Å": 0}, "ground_state": {"method": "r²SCAN+rVV10", "program": "dft", "energy_above_hull_meV_per_atom": 28, "magnetic_order": "none"}, "notes_on_the_results": {"notes": ["Without the coupling, the valence edge at Γ has three levels within 232 meV. With it, the second pair of levels there lies 168 meV lower than the first, and the third 693 meV lower. The closest fit to one threefold level has a split-off energy of 576 meV. That doesn't count as a value, since without the coupling another level lies 577 meV lower, and the coupling here may be strong enough to mingle the two.", "Without the coupling, the conduction edge isn't a threefold level that lies clear of the other bands, so it gets no split-off energy."]}, "run_times": {"this_property": ["r²SCAN single point, 2 runs (6 atoms): 7 s (50 k-points) and 9 s (243 k-points) on 4 vCPUs (AMD EPYC).", "r²SCAN single point with band energies, 2 runs (6 atoms, 50 k-points): 7 s (bands at 20 k-points) and 9 s (bands at 52 k-points) on 4 vCPUs (AMD EPYC).", "r²SCAN+SOC single point with band energies (6 atoms, 50 k-points, with a search for the band edges over many further k-points): 9 s on 16 vCPUs (AMD EPYC).", "Together these used 4.5 vCPU-minutes."]}}